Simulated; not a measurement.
{"formula": "Ti5TaN6", "space_group": "C2/m", "property": "orbital make-up of the electronic states", "method": {"name": "r²SCAN, with Löwdin's projections of the states", "program": "our DFT code", "known_error": "In our tests on 61 crystals, our DFT code and VASP agreed within 0.05 eV on a centre and 1 point on a share nine times in ten, but another choice of orbitals often changes a share by 10 to 60% of itself, and typically moves a centre by 0.1 eV, or by 0.3 for an early metal's d and 0.7 for a metal's p."}, "notes": ["Our DFT code projects the states on free atoms' orbitals, made orthogonal by Löwdin's method, and our own script averages over energy, so counts and shares are approximate.", "A shell's centre is the mean energy of the middle 80% of its filled states, over all its element's atoms, and its marks are the means around their 10% and 90% points. Its count includes its share of the bonds, so a formally empty shell has one too.", "What a shell has below the lowest energy that is counted, as in the 2s bands of N, O and F, is left out, so its count can be short.", "Energies are from the Fermi level, and states are counted down to −12 eV. A shell may have gaps between its marks, so its centre is a mean and needn't be a level. Weight in a distant band can pull a mark far out, and the centre too.", "Densities of states are of both spins, and are converged to about 5%, except beside narrow peaks and in dips. Those at the Fermi level are averaged over about 0.1 eV, so beside a steep edge they take in its tail.", "The rest of the states lies in shells that aren't named, such as most elements' outer s, or in no orbital, as between the atoms. Most metals' empty p shells aren't projected on, so their neighbours' counts and shares take in part of that weight.", "These states are calculated without spin–orbit coupling, which would split Ta 5d."], "structure": {"cell": {"a": 5.222, "b": 9.048, "c": 5.221, "beta": 109.46}, "sites": [["Ti", "2a", 0, 0, 0], ["Ti", "4g", 0, 0.3307, 0], ["Ti", "4h", 0, 0.1662, 0.5], ["Ta", "2d", 0, 0.5, 0.5], ["N", "4i", 0.2485, 0, 0.753], ["N", "8j", 0.2484, 0.1679, 0.2492]], "relaxed_in": "r²SCAN", "starting_structure": "a calculated one from the Alexandria database"}, "values": {"filled_shells": {"Ti 3d": {"electrons_per_atom": 2.5, "centre_eV": -4.02, "lower_mark_eV": -7.1, "upper_mark_eV": -0.4}, "Ta 5d": {"electrons_per_atom": 3.1, "centre_eV": -5.07, "lower_mark_eV": -7.7, "upper_mark_eV": -0.7}, "N 2p": {"electrons_per_atom": 4.2, "centre_eV": -5.84, "lower_mark_eV": -7.6, "upper_mark_eV": -3.8}}, "states_at_the_fermi_level_per_eV_per_atom": 0.43, "mean_states_per_eV_per_atom_in_ranges_from_the_fermi_level": {"−1.5 to 0 eV": 0.29, "−0.3 to 0 eV": 0.39, "0 to 0.3 eV": 0.46, "0 to 1.5 eV": 0.68}, "shares_at_the_fermi_level_percent": {"Ti 3d": 76, "N 2p": 13, "Ta 5d": 9, "the rest": 2}, "states_at_the_fermi_level_per_eV_per_atom_of_its_element": {"Ti 3d": 0.78, "Ta 5d": 0.45, "N 2p": 0.11}}, "ground_state": {"method": "r²SCAN", "program": "our DFT code", "energy_above_hull_meV_per_atom": 39, "magnetic_order": "none"}, "notes_on_the_results": {"notes": ["Within 1.5 eV of the Fermi level the density of states, per eV and atom and averaged over about 0.1 eV, is highest (1.21) at the upper end of that range. Within 1.5 eV of the Fermi level it is lowest (0.17) at the lower end of that range."]}, "run_times": {"this_property": ["Our DFT code, r²SCAN single point with density of states (12 atoms, 448 k-points, 3,150-point k-mesh for the density of states): 34 s on 16 vCPUs (AMD EPYC)."]}}